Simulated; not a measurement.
{"formula": "HfPd9Cu2", "space_group": "P4/mmm", "property": "optical response and colour of a metal", "method": {"name": "r²SCAN", "program": "dft", "known_error": "In our tests on 21 metals, its reflectance near 633 nm missed the measured one by 4 percentage points in the median, but by 19 to 28 in copper, TiN and AuAl₂, and in an earlier test by 38 in VN."}, "notes": ["The spectrum is that of independent particles, without local fields or spin–orbit coupling. The free electrons' damping isn't calculated, but taken as 0.1 eV. The transitions between bands are smeared by 0.1 eV, and their lifetimes, which would smooth peaks and dips, are left out.", "A reflectance is a flat surface's at normal incidence, and the colour is that of its mirror reflection in daylight. They and ε are means over polarisations. The film is free-standing and has that mean ε, and the sunlight is AM1.5G. The sphere is far smaller than the wavelength, and a value for a range is a mean over photon energy.", "The lowest plasmon is taken as the first energy at which ε₁ rises through zero with an ε₂ under 2, or under 5 if that zero is sharp."], "structure": {"cell": {"a": 3.925, "c": 11.496}, "sites": [["Hf", "1a", 0, 0, 0], ["Pd", "1c", 0.5, 0.5, 0], ["Pd", "2e", 0, 0.5, 0.5], ["Pd", "2h", 0.5, 0.5, 0.3363], ["Pd", "4i", 0, 0.5, 0.1723], ["Cu", "2g", 0, 0, 0.3405]], "relaxed_in": "r²SCAN", "starting_structure": "a calculated one from the Alexandria database"}, "values": {"unscreened_plasma_energy_of_free_electrons_eV": 3.82, "polarisation_of_plasmon_and_onset": "none, as they are those of the mean ε", "lowest_plasmon_eV": null, "interband_onset_eV": null, "reflectance_percent": {"450 nm": 59, "550 nm": 56, "633 nm": 60, "650 nm": 60}, "permittivity_at_633_nm": {"ε1": -5.7, "ε2": 19}, "interband_ε2": {"0.5 eV": 122, "0.75 eV": 69, "1 eV": 44, "1.25 eV": 34, "1.5 eV": 28, "2 eV": 19, "3 eV": 12, "5 eV": 7.4}, "plasmonic_quality_−ε1/ε2_at_633_nm": 0.29, "colour_CIELAB": {"L*": 80, "a*": 2, "b*": -1, "C*": 2}, "sunlight_absorbed_by_an_opaque_piece_percent": 35, "daylight_through_a_10_nm_film_percent": 23, "width_of_hyperbolic_range_eV": 0.0, "absorption_of_a_small_sphere_in_water_um2_per_um3": {"400 to 700 nm": 16, "700 to 1350 nm": 4.3}, "mean_interband_ε2_from_800_to_2500_nm": 54}, "ground_state": {"method": "r²SCAN", "program": "dft", "energy_above_hull_meV_per_atom": 38, "magnetic_order": "none"}, "notes_on_the_results": {"notes": ["The mean ε₁ first rises through zero at 8.58 eV, but with an ε₂ of 2.1 that is too damped to count as a plasmon. With such a loss a zero counts only if its width is under a fifth of its energy, and this one's width is 4.44 eV. The mean ε has no plasmon up to 24 eV.", "The mean ε₂ of the transitions between bands is already over 1 at 0.3 eV, the lowest energy that is looked at, so no onset is given.", "The absorption of a small sphere of it in water has no strong, clear peak between 0.5 and 5 eV, but rises to 72 μm² per μm³ by 5 eV. The sphere's plasmon needs ε₁ near −3.5 and a small ε₂."]}, "run_times": {"this_property": ["r²SCAN single point with independent-particle optics (12 atoms, 324 k-points, 162-point k-mesh for the optics, 219 bands, k·p interpolation between the k-points): 4.0 min on 4 vCPUs (Intel Xeon)."]}}